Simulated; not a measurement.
{"formula": "Sc2MgN", "space_group": "Cmcm", "property": "phonon-limited electrical resistivity", "method": {"name": "An attempt at harmonic phonons and their coupling to each spin's electrons by linear response in PBEsol, without spin–orbit coupling", "program": "dft", "known_error": "It leaves out magnons and disorder of the spins, and in our tests it gave 0.24 to 0.79 times the measured resistivities of seven magnets that are ordered at 300 K, and Fe's current a polarisation of 21%, against 77% measured in a film (arXiv:2412.20531)."}, "notes": ["It's in PBEsol since we don't run r²SCAN's linear response on magnets."], "caution": "The crystal's structure or ground state is in some doubt; see the notes after the results.", "values": {"resistivity_300K_microohm_cm": null}, "structure": {"cell": {"a": 3.203, "b": 18.86, "c": 4.596}, "sites": [["Sc", "4c", 0, 0.125, 0.25], ["Sc", "4c", 0, 0.2862, 0.25], ["Mg", "4c", 0, 0.4569, 0.25], ["N", "4c", 0, 0.7051, 0.25]], "relaxed_in": "r²SCAN", "starting_structure": "a calculated one from the Alexandria database"}, "ground_state": {"method": "r²SCAN", "program": "dft", "energy_above_hull_meV_per_atom": 59, "magnetic_order": "ferromagnetic", "kind_of_order_is_decided_in_this_method": false}, "notes_on_the_results": {"notes": ["No value is given. PBEsol loses its moments, so the response would be of another state than the ground state's. Either state may be the real one.", "The remaining notes are on the crystal's structure and ground state.", "The magnetic order is undecided, since the lowest states are too close to rank with confidence. DFT often gives a metal weak moments that the real one lacks, so this one's may not be real."]}, "run_times": {"this_property": ["PBEsol single point, 3 runs (8 atoms): from 14 s (80 k-points, spin-polarised) to 39 s (640 k-points, spin-polarised) on 4 vCPUs (Intel Xeon), summing to 71 s.", "PBEsol relaxation (8 atoms, 336 k-points, 5 steps): 20 s on 4 vCPUs (Intel Xeon).", "Together these used 6.1 vCPU-minutes."]}}